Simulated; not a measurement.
{"formula": "YPt4Ga2", "space_group": "P4_2/mnm", "property": "relaxed structure and formation energy", "method": {"name": "r²SCAN", "program": "our DFT code", "known_error": "On alloys and other crystals with few anions or none in our tests, it missed measured formation enthalpies by 0.05 eV per atom and volumes by 1.5% on average. Its competing phases and elements may have used any of our builds. Put on one zero, their energies agreed within 0.13 meV per atom in nine of ten, but about one magnetic run in fifty ended in another state."}, "notes": ["A learned potential took the relaxation's first steps, and DFT finished it. No distortion of lower symmetry was looked for, except any that an order of spins or orbitals brings, so the crystal may be unstable against one.", "The values with spin–orbit coupling rest on a further run, with no atom moved. All the others leave it out. In our tests on six compounds, our DFT code and VASP differed by 0.01 eV per atom on average in the coupling's effect on the formation energy.", "The hull is built from a list of measured and predicted phases of these elements, in the same method. Most of those were relaxed by a learned potential and then loosely by DFT, which in a few left the potential's cell as it was.", "In our tests the cohesive energies of 22 transition metals missed by 0.4 eV per atom on average, and a compound carries its elements' errors in proportion.", "The states at the Fermi level are averaged over about 0.1 eV.", "The formation energy is relative to hcp Y (ferromagnetic in r²SCAN, unlike the real metal; the moments lower that metal by about 40 meV per Y atom), fcc Pt and α-Ga.", "Our list of phases has no other structure of this formula, so none was compared."], "structure": {"cell": {"a": 7.805, "c": 3.932}, "sites": [["Y", "2a", 0, 0, 0], ["Pt", "8i", 0.1731, 0.5763, 0], ["Ga", "4f", 0.2751, 0.2751, 0]], "relaxed_in": "r²SCAN", "before_relaxation": {"source": "a calculated one from the Alexandria database", "space_group": "P4_2/mnm", "cell": {"a": 7.844, "c": 3.987}, "sites": [["Y", "2a", 0, 0, 0], ["Pt", "8i", 0.1712, 0.5777, 0], ["Ga", "4f", 0.2754, 0.2754, 0]]}}, "values": {"formation_energy_eV_per_atom": -0.9, "energy_above_hull_meV_per_atom": 58, "cohesive_energy_eV_per_atom": 5.55, "band_gap_eV": 0.0, "states_at_fermi_level_per_eV_per_atom": 0.32, "unenhanced_sommerfeld_coefficient_mJ_per_K2_per_mol_of_atoms": 0.75, "density_g_per_cm3": 13.99, "volume_Å3_per_atom": 17.11, "magnetic_order": "none", "formation_energy_with_spin_orbit_eV_per_atom": -0.871, "band_gap_with_spin_orbit_eV": 0.0, "states_at_fermi_level_with_spin_orbit_per_eV_per_atom": 0.32, "dimensions_of_bonding": 3, "is_polar": false, "nearest_neighbours_Å": {"Pt–Ga": 2.48, "Y–Ga": 3.04}, "neighbours": {"Y": "6 Ga (2 at 3.04 and 4 at 3.17 Å) and 12 Pt (8 at 3.28 and 4 at 3.57 Å)", "Pt": "3 Ga (1 at 2.48 and 2 at 2.54 Å), 6 Pt (1 at 2.77, 4 at 2.87 and 1 at 2.95 Å) and 3 Y (2 at 3.28 and 1 at 3.57 Å)", "Ga": "6 Pt (2 at 2.48 and 4 at 2.54 Å) and 3 Y (1 at 3.04 and 2 at 3.17 Å)"}, "shortest_distances_of_other_pairs_Å": {"Y–Y": 3.93, "Ga–Ga": 3.93}, "lowest_mixture_of_other_formulas": [{"formula": "Y2Pt9Ga3", "space_group": "C2/c", "share_of_atoms": 0.5, "formation_energy_eV_per_atom": -0.935, "structure_is_by_analogy": true}, {"formula": "YPt3Ga2", "space_group": "P6_3/mmc", "share_of_atoms": 0.429, "formation_energy_eV_per_atom": -1.028, "structure_is_from": "Alexandria"}, {"formula": "PtGa", "space_group": "P6_3/mmc", "share_of_atoms": 0.071, "formation_energy_eV_per_atom": -0.708, "structure_is_from": "Alexandria"}], "energy_above_that_mixture_meV_per_atom": 58}, "notes_on_the_results": {"notes": ["No lower state came from starting with parallel spins."]}, "run_times": {"relaxation_and_ground_state": ["The learned potential PET-MAD, first guess at the structure, which DFT may not use (14 atoms): 16 s on 4 vCPUs (AMD EPYC).", "Our DFT code, r²SCAN single point, 5 runs (14 atoms): from 21 s (160 k-points, light settings) to 57 s (400 k-points) on 4 vCPUs (Intel Xeon), summing to 3.0 min.", "Our DFT code, r²SCAN relaxation (14 atoms, 160 k-points, 5 steps): 13 s on 16 vCPUs (Intel Xeon).", "Our DFT code, r²SCAN single point with band energies (14 atoms, 180 k-points, bands at 118 k-points): 22 s on 16 vCPUs (Intel Xeon).", "Our DFT code, r²SCAN single point with density of states (14 atoms, 108 k-points, 864-point k-mesh for the density of states): 23 s on 16 vCPUs (Intel Xeon).", "Our DFT code, r²SCAN+SOC single point with density of states (14 atoms, 108 k-points, 864-point k-mesh for the density of states): 52 s on 16 vCPUs (Intel Xeon).", "Together these used 42 vCPU-minutes."]}}